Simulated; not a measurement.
{"formula": "C32H26F10N2O4", "space_group": "P-1", "property": "effective masses", "method": {"name": "r²SCAN+rVV10 without spin–orbit coupling or phonons, as the bare bands' conductivity masses, averaged over each edge's carriers at 300 K", "program": "The DFT code and BoltzTraP2 26.3.1"}, "notes": ["A carrier's mass is the harmonic mean over directions.", "The distance to the next band is the least at one k-point, among the states within 0.1 eV of the edge.", "A density-of-states mass gives the effective density of states at 300 K, and can lie under the conductivity mass where a band isn't parabolic.", "Values are capped at 50 mₑ. A heavier mass is only rough, and the interpolation's noise can make it far too light.", "Coordinates of k are in the reciprocal axes of the conventional cell.", "The remaining notes are on the crystal's structure and ground state.", "In a crystal of molecules, the gap in r²SCAN+rVV10 was typically 35 to 45% narrower than by G₀W₀ in our tests."], "values": {"electron_mass_mₑ": "over 50", "electron_masses_by_direction_mₑ": {"at 16° from [1−10]": 50, "at 6° from [110]": "over 50", "at 2° from the normal to the ab plane": "over 50"}, "electron_density_of_states_mass_mₑ": 14, "effective_density_of_conduction_states_at_300_K_per_cm3": 1.3e+21, "conduction_bottom_at": "zone-boundary point k = (0.5, 0.5, 0.5)", "distance_to_the_next_conduction_band_eV": 0.89, "hole_mass_mₑ": 26, "hole_masses_by_direction_mₑ": {"along a": 12, "at 8° from [1−1−1]": 42, "at 30° from [01−1]": "over 50"}, "hole_density_of_states_mass_mₑ": 14, "effective_density_of_valence_states_at_300_K_per_cm3": 1.3e+21, "valence_top_at": "zone-boundary point k = (0.5, 0.5, 0.5)", "distance_to_the_next_valence_band_eV": 0.0}, "structure": {"cell": {"a": 6.741, "b": 7.97, "c": 14.79, "alpha": 76.95, "beta": 80.34, "gamma": 67.39}, "sites": [["C", "2i", 0.0195, 0.0368, 0.04], ["C", "2i", 0.0973, 0.1052, 0.744], ["C", "2i", 0.1459, 0.9031, 0.7514], ["C", "2i", 0.169, 0.8272, 0.6724], ["C", "2i", 0.1745, 0.7842, 0.8376], ["C", "2i", 0.2174, 0.6389, 0.678], ["C", "2i", 0.2263, 0.5942, 0.846], ["C", "2i", 0.2445, 0.5256, 0.7653], ["C", "2i", 0.2457, 0.5568, 0.5928], ["C", "2i", 0.2717, 0.4663, 0.9375], ["C", "2i", 0.2777, 0.3613, 0.3419], ["C", "2i", 0.2909, 0.2026, 0.4068], ["C", "2i", 0.2983, 0.3573, 0.2476], ["C", "2i", 0.3287, 0.0401, 0.3764], ["C", "2i", 0.3385, 0.1947, 0.2154], ["C", "2i", 0.354, 0.0369, 0.282], ["H", "2i", 0.0668, 0.8244, 0.2272], ["H", "2i", 0.1141, 0.1704, 0.6715], ["H", "2i", 0.1667, 0.5247, 0.9959], ["H", "2i", 0.1501, 0.9177, 0.6049], ["H", "2i", 0.168, 0.4552, 0.6051], ["H", "2i", 0.2062, 0.1285, 0.7828], ["H", "2i", 0.1801, 0.6615, 0.5331], ["H", "2i", 0.3017, 0.8424, 0.9434], ["H", "2i", 0.2844, 0.3786, 0.7706], ["H", "2i", 0.256, 0.3356, 0.9363], ["H", "2i", 0.3061, 0.11, 0.1072], ["H", "2i", 0.4376, 0.4338, 0.9521], ["H", "2i", 0.4167, 0.4839, 0.5739], ["O", "2i", 0.2055, -0.0032, 0.0596], ["O", "2i", 0.3664, 0.1949, 0.1232], ["N", "2i", 0.1622, 0.8585, 0.9186], ["F", "2i", 0.2384, 0.5192, 0.3706], ["F", "2i", 0.2601, 0.2075, 0.498], ["F", "2i", 0.2773, 0.5128, 0.186], ["F", "2i", 0.3329, 0.8881, 0.4382], ["F", "2i", 0.3906, 0.8783, 0.2539]], "relaxed_in": "r²SCAN+rVV10", "starting_structure": "a measured one from the Crystallography Open Database"}, "ground_state": {"method": "r²SCAN+rVV10", "program": "dft", "energy_above_hull_meV_per_atom": 306, "magnetic_order": "none"}, "notes_on_the_results": {"notes": ["Electrons, whose edge lies at the zone-boundary point k = (0.5, 0.5, 0.5): 49.5 mₑ at 16° from [1−10], 140 at 6° from [110] and 2300 at 2° from the normal to the ab plane, with a harmonic mean of 110. Their density-of-states mass, with all bands and valleys, is 14.1 mₑ. At the edge's own wavevector, the next band lies 1.33 eV higher. Among the states within 0.1 eV of the edge, that vertical distance falls to about 0.89 eV.", "Holes, whose edge lies at the zone-boundary point k = (0.5, 0.5, 0.5): 11.8 mₑ along a, 42.4 at 8° from [1−1−1] and 120 at 30° from [01−1], with a harmonic mean of 25.6. Their density-of-states mass, with all bands and valleys, is 13.7 mₑ. At the edge's own wavevector, the next band lies 0.08 eV lower. Among the states within 0.1 eV of the edge, that vertical distance falls to zero.", "The remaining notes are on the crystal's structure and ground state.", "Its volume ends 7% smaller than in the measured structure from which it began. The calculation leaves out thermal and zero-point expansion."], "on_the_method": {"known_error": "We have no test on crystals of molecules or on bands as narrow as its electrons' and holes', whose masses depend strongly on the functional, and whose real carriers often hop as small polarons."}}, "run_times": {"this_property": ["r²SCAN+rVV10 single point with band energies, 5 runs (74 atoms, 18 k-points): from 15 s (bands at 1 k-point) to 2.6 min (bands at 320 k-points) on 16 vCPUs, summing to 5.1 min.", "BoltzTraP2, band interpolation and Boltzmann transport (74 atoms, 7 bands, 85 irreducible k-points): 3 s on 4 vCPUs (AMD EPYC).", "Together these used 82 vCPU-minutes."]}}